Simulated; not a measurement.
{"formula": "Cu2V2O7", "space_group": "Fdd2", "property": "surface energy and band edges", "of": {"face": "(1 0 0)", "termination": "half a plane of O, with half a plane of O at 0.99 Å, V (out of VO) at 1.31 Å, Cu at 1.61 Å, O (out of VO) at 1.78 Å, half a plane of O at 2.15 Å, O at 2.63 Å, half a plane of O at 3.14 Å and VO at 3.47 Å beneath it as cut"}, "method": {"name": "r²SCAN on a slab", "program": "dft"}, "notes": ["The cut isn't flat, but goes round some atoms.", "The slab is bare and stoichiometric. A learned potential (PET-OMat) chose its cut and starting positions, from which r²SCAN relaxed it, with its middle held.", "The remaining notes are on the crystal's structure and ground state.", "A real form can lie above another if it is made at high pressure or temperature. DFT can also misrank two forms, as r²SCAN puts rutile above anatase, and hcp Co above bcc.", "r²SCAN can choose the wrong magnetic order, or give one to a crystal that really has none."], "caution": "Some of these results are doubtful; see the notes after them.", "values": {"surface_energy_J_per_m2": null, "ionisation_energy_eV": null, "electron_affinity_eV": null}, "structure": {"cell": {"a": 8.594, "b": 20.524, "c": 6.371}, "sites": [["Cu", "16b", 0.1184, 0.0851, 0], ["V", "16b", 0.0958, 0.3002, 0.7309], ["O", "8a", 0, 0, 0.3985], ["O", "16b", 0.0562, 0.248, 0.2713], ["O", "16b", 0.0586, 0.3563, 0.5279], ["O", "16b", 0.0987, 0.0883, 0.7036]], "relaxed_in": "r²SCAN", "starting_structure": "a measured one from the Crystallography Open Database", "slab": {"atoms": 66, "thickness_A": 12.9, "surface_cell": {"a": 6.37, "b": 10.75, "gamma": 107.2}}}, "ground_state": {"method": "r²SCAN", "program": "dft", "energy_above_hull_meV_per_atom": 8, "magnetic_order": "antiferromagnetic"}, "notes_on_the_results": {"notes": ["More than 3.5 Å below the face, neighbouring atoms move 0.7 Å against each other as the slab relaxes, so it may no longer be a piece of this crystal. So its figures are unreliable, and none is given as a value.", "The cut breaks 9.2 Cu–O (1.91 to 1.95 Å) bonds per nm², besides 3.1 Cu–O (2.55 Å) contacts, for the two new faces together.", "The remaining notes are on the crystal's structure and ground state.", "The crystal lies 8 meV per atom above another structure of this formula, a measured one (COD 9009357) in space group C2/c.", "Without a U, the gap in r²SCAN of a compound with moments on an open d shell can be several times too narrow."], "on_the_method": {"known_error": "None applies, since it gives no value."}}, "run_times": {"this_property": ["The learned potential PET-OMat, first guess at the structure, which DFT may not use (22 atoms): 12 s on 4 vCPUs (Intel Xeon).", "The learned potential PET-OMat, screening and relaxations of candidate slabs, 3 runs (at most 96 atoms): from 1.8 min (1 face) to 7.9 min (12 faces) on 16 vCPUs (AMD EPYC), summing to 12 min.", "r²SCAN relaxation in a fixed cell, 5 runs (spin-polarised, cell with vacuum): from 48 s (44 atoms, 9 k-points, 6 steps) to 5.2 min (110 atoms, 6 k-points, 8 steps) on 16 vCPUs (AMD EPYC), summing to 12 min.", "r²SCAN single point, 10 runs (spin-polarised): from 15 s (22 atoms, 48 k-points) to 3.4 min (66 atoms, 36 k-points, cell with vacuum) on 16 vCPUs, summing to 13 min.", "r²SCAN single point with band energies, 2 runs (spin-polarised, cell with vacuum): 5.5 min (110 atoms, 8 k-points, bands at 17 k-points) and 5.5 min (66 atoms, 36 k-points, bands at 38 k-points) on 16 vCPUs (AMD EPYC).", "r²SCAN single point with band energies (22 atoms, 32 k-points, bands at 1 k-point, spin-polarised): 32 s on 4 vCPUs (AMD EPYC).", "HSE06 single point with band energies (22 atoms, 32 k-points, bands at 4 k-points, spin-polarised): 2.1 min on 16 vCPUs (AMD EPYC).", "HSE06 single point (66 atoms, 4 k-points, spin-polarised, cell with vacuum): 59 min on 32 vCPUs (AMD EPYC).", "HSE06 single point (44 atoms, 9 k-points, spin-polarised, cell with vacuum): 24 min on 16 vCPUs (AMD EPYC).", "Together these used 51 vCPU-hours.", "These runs were for 3 cuts of its faces together."]}}